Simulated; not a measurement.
{"step": "Mo(N(CH3)2)3(NH)* → Mo(N(CH3)2)3* + NH*", "face": "β-Mo₂N(001)", "about": "Part of a network of reactions for the thermal atomic layer deposition of Mo2N on itself. The slab was cut from the crystal at rev-vdW-DF2's lattice (a = 4.244, c = 7.987 Å), and is 10.3 Å thick, with its lowest 67% of atoms held and Mo and N outermost. In rev-vdW-DF2 it had the lowest surface energy of 12 endings with the film's own formula, of 8 low-index faces that aren't polar, each in its smallest cell. In rev-vdW-DF2's tests of this slab with Cl, CO and an adatom, a finer k-mesh than the energies' moved an energy of adsorption by up to 0.03 eV (1.3%), a wider cell (where the site was the same) by 0.01 eV (0.4%), and more held layers by 0.01 eV (0.6%), where the percentages are of those energies' mean size. In rev-vdW-DF2 3.5% of the bulk crystal's phonon modes are imaginary, down to 125i cm⁻¹, so it may distort, though this slab didn't. By that functional's static energies this ending would take up more N wherever the film is stable, so a lone fragment here binds to a face that would probably be partly covered. Vibrations are taken on a rigid slab, so by the reduced mass the stretch of a bond to one of its N, other than H's, can be a quarter or more too low. The film is taken to be this form of the crystal, though it may grow in another, or be amorphous.", "method": "Plane-wave PAW DFT in our DFT code. rev-vdW-DF2 made the structures and vibrations, from starts that learned potentials proposed, and r²SCAN+rVV10, optB88-vdW and RPBE are single points on those structures. optB88-vdW is close kin to rev-vdW-DF2, so their agreement shows little, and RPBE has no dispersion, so it binds large fragments too weakly. A star marks what is adsorbed. Each fragment is alone in its cell on a clean face, where a film that grows is crowded and rough. Energies are electronic, with no zero-point energy unless they say so. The slab is Mo108N54, with its lowest 108 atoms held, in a cell of 1.62 nm² by 30 Å, with a dipole correction. Its k-mesh is 2×2 shifted for structures and 2×2 shifted for energies, which are extrapolated from a Gaussian smearing of 0.2 eV. Each energy had a search for lower electronic states. rev-vdW-DF2's also tested for a magnet, and the other methods have spin only where it found one. Wavenumbers are with the slab held still, so by the reduced mass the stretch of a bond to one of its atoms is too low, by up to about half where that atom is much the lighter. Reactants and products are each at their lowest found, and apart, from runs that aren't among those timed here. Atoms count as bonded within 1.22 times the sum of their covalent radii plus 0.1 Å, and hollows of different stacking aren't told apart.", "search": "The learned potential PET-MAD began 18 scans and 40 guesses with the bonds half made, and refined the lowest, which it also tried at 24 other places. Another learned potential climbed from 32 copies of the lowest tops. DFT tried 4 of the lowest paths, and a lower one may exist. Moves between sites and conformers are taken to be faster than the step. One calculator jumped between all these structures, which is the likely cause of any warning on its trajectory's energy.", "known_errors": ["Against 15 barriers of small molecules on Ru, Rh, Ir and NiAl, derived from measurements (three are those of functionals that match molecular beams, one of them RPBE), the mean absolute error was 0.41 eV (46% of the mean size) in rev-vdW-DF2, 0.50 (55%) in r²SCAN+rVV10, 0.35 (39%) in optB88-vdW and 0.16 (18%) in RPBE. On average rev-vdW-DF2 put the 7 from the gas 0.56 eV (77%) too low, the 5 splittings on the surface 0.29 eV (31%) too low and the 3 recombinations 0.28 eV (22%) too high. In rev-vdW-DF2, 29 differences between them of over 0.2 eV (0.87 on average) were 58% off, and 86% had the right sign. So rev-vdW-DF2 missed our pass mark (0.2 eV and 25%, with differences under 50% off and 85% right in sign). RPBE met it. Trends between faces are barely tested. No measured case had a halogen, a precursor or a large ligand, or was on Mo or a silicide.", "In all 26 whole reactions that were checked against tabulated enthalpies (of metal halides, carbonyls and RuO₄), all four methods put the way from the gaseous precursor to the film too far uphill, by a mean 1.6 to 1.9 eV a molecule (47% to 57% of the mean size). Their spread doesn't show this error, and how it's shared among the steps is unknown.", "A random 162 steps were searched again on PET-MAD alone, about three times as hard and from another seed. In rev-vdW-DF2 its top was over 0.1 eV lower (about 14% of a typical barrier) in 24, and that much higher in 11. Only 10 of the lower ones were converged saddles that lead to the products, and those were at most 0.5 eV lower.", "As a test of the program alone, VASP made r²SCAN+rVV10 single points on the same structures for 1099 steps of smaller fragments without spin. Its barriers differed from our DFT code's by a mean 0.004 eV (0.6% of their mean size), and by at most 0.03."], "outcome": "The top is a saddle that was converged on DFT's forces, with a negative curvature along its mode. DFT relaxations from its two sides gave the structures before and after it. Those could stop at 0.05 eV/Å, so either may be a shelf and no true minimum.", "top_above_the_reactants_eV": {"rev-vdW-DF2": 1.15, "r²SCAN+rVV10": 1.21, "optB88-vdW": 1.08, "RPBE": 0.96, "range": "0.25 eV, 23% of their mean size (0.13 eV without RPBE)"}, "reaction_energy_eV": {"rev-vdW-DF2": -0.19, "r²SCAN+rVV10": -0.06, "optB88-vdW": -0.2, "RPBE": -0.31, "range": "0.25 eV, 132% of their mean size (0.14 eV without RPBE)", "signs": "agree"}, "rates": {"about": "By transition-state theory, at kT/h over the highest in free energy of the top and the two sides, with no tunnelling, diffusion or count of equivalent paths. Where two fragments meet, a constant is per site, and is to be multiplied by both coverages. The adsorbate's atoms vibrate harmonically on a rigid slab, with imaginary modes and those under 50 cm⁻¹ raised to that, which understates the entropy of what is loosely bound.", "°C": [200, 300, 400], "forward": {"rev-vdW-DF2_zero_point_change_to_the_top_eV": -0.04, "rev-vdW-DF2_prefactor_over_the_top_at_300_°C_per_s": "1.2e+13", "log10_rate_constant_per_s": {"rev-vdW-DF2": [1.1, 3.3, 4.8], "r²SCAN+rVV10": [0.5, 2.7, 4.3], "optB88-vdW": [1.9, 3.9, 5.3], "RPBE": [3.2, 5.0, 6.2], "range": [2.7, 2.3, 1.9], "range_without_RPBE": [1.4, 1.2, 1.0]}}, "backward": {"rev-vdW-DF2_zero_point_change_to_the_top_eV": -0.03, "rev-vdW-DF2_prefactor_over_the_top_at_300_°C_per_s": "6.1e+12", "log10_rate_constant_per_s": {"rev-vdW-DF2": [-1.2, 1.3, 3.0], "r²SCAN+rVV10": [-0.5, 1.9, 3.5], "optB88-vdW": [-0.5, 1.8, 3.5], "RPBE": [-0.4, 1.9, 3.6], "range": [0.8, 0.6, 0.6], "range_without_RPBE": [0.7, 0.6, 0.5]}}}, "in_rev-vdW-DF2": {"apart": {"Mo(N(CH3)2)3(NH)*": "Mo to 4 Mo; N to 1 Mo (×3)", "Mo(N(CH3)2)3*": "Mo to 4 Mo; N to 1 Mo (×2)", "NH*": "N to 4 Mo"}, "along_the_path": {"before": {"eV_against_the_top_on_the_structures_mesh": -1.17, "parting_Mo1–N29_Å": 1.92, "bonded": "Mo to 4 Mo; N to 1 Mo (×3)"}, "top": {"eV_against_the_top_on_the_structures_mesh": 0.0, "parting_Mo1–N29_Å": 3.32, "bonded": "Mo to 4 Mo; N to 1 Mo (×3)"}, "after": {"eV_against_the_top_on_the_structures_mesh": -1.1, "parting_Mo1–N29_Å": 4.92, "bonded": "Mo to 3 Mo; N to 1 Mo (×2); N to 4 Mo"}}, "at_the_top": {"bonds_to_the_slab_Å": {"Mo1–Mo(s)": [2.33, 2.91, 2.91, 3.19], "N6–Mo(s)": [2.18], "N15–Mo(s)": [2.18], "N29–Mo(s)": [1.78]}, "own_bonds_Å": {"Mo1–N6": 2.18, "C2–N6": 1.47, "N6–C7": 1.48, "Mo1–N15": 2.18, "C11–N15": 1.47, "N15–C16": 1.48, "Mo1–N24": 1.99, "C20–N24": 1.45, "N24–C25": 1.45}, "bader_charge_e": -1.03, "bader_charges_e": {"Mo1": 1.1, "C2": 0.3, "N6": -1.1, "C7": 0.3, "C11": 0.3, "N15": -1.1, "C16": 0.3, "C20": 0.34, "N24": -1.03, "C25": 0.33, "N29": -1.09}, "work_function_eV": {"clean": 4.16, "with_it": 3.42}, "d_band_centre_of_the_bonded_atoms_when_clean_eV": -0.31, "largest_move_of_a_slab_atom_Å": 0.39, "wavenumbers_cm-1": "44i 63 68 81 106 118 125 133 165 166 170 172 197 205 217 234 235 252 265 290 294 308 309 315 316 323 359 415 462 463 488 510 511 520 753 899 904 931 1005 1006 1028 1044 1058 1059 1092 1098 1100 1112 1113 1145 1190 1191 1218 1362 1363 1377 1388 1389 1399 1410 1417 1418 1420 1422 1426 1427 1435 1436 1443 1445 1447 2794 2798 2838 2841 2841 2857 2874 2886 2902 2905 2913 2914 2971 2973 3033 3034 3055 3057 3437", "structure_Å": "Mo1 0.00 0.00 1.77; C2 -1.62 -2.55 2.73; H3 -1.48 -2.38 3.81; H4 -2.50 -2.01 2.39; H5 -1.79 -3.64 2.58; N6 -0.42 -2.13 1.99; C7 0.71 -2.91 2.54; H8 0.58 -3.99 2.30; H9 0.74 -2.81 3.64; H10 1.67 -2.57 2.15; C11 -1.61 2.56 2.72; H12 -1.78 3.65 2.57; H13 -2.50 2.02 2.38; H14 -1.48 2.40 3.81; N15 -0.41 2.13 1.99; C16 0.71 2.91 2.54; H17 1.68 2.56 2.15; H18 0.74 2.82 3.64; H19 0.59 3.99 2.30; C20 2.57 -0.01 3.54; H21 2.92 0.89 4.10; H22 2.91 -0.89 4.12; H23 3.05 -0.02 2.56; N24 1.13 0.00 3.40; C25 0.45 0.01 4.68; H26 0.72 -0.88 5.29; H27 0.73 0.90 5.28; H28 -0.64 0.01 4.56; N29 -3.32 0.00 1.71; H30 -3.70 0.01 2.66; Mo(s) -2.69 0.00 0.05; Mo(s) 1.46 0.00 -0.05; Mo(s) -0.57 2.08 -0.19; Mo(s) -0.57 -2.08 -0.19"}}, "notes": ["Whatever has over nine atoms other than H is in a wider cell than the rest. Each energy is taken against its own cell's clean slab."], "run_times": ["a search for a fragment's poses with the learned potential PET-MAD (192 atoms): 2,422 s on 16 vCPUs (Intel Xeon).", "a search for a step's saddles with the learned potential PET-MAD (192 atoms): 1,107 s on 16 vCPUs (AMD EPYC).", "rev-vdW-DF2 search for a saddle and its ends in our DFT code, with the learned potential PET-MAD choosing the steps, 2 runs (192 atoms): 1,962 to 7,364 s each on 16 vCPUs (AMD EPYC, Intel Xeon).", "rev-vdW-DF2 relaxation of a slab in our DFT code (162 atoms): 446 s on 16 vCPUs (Intel Xeon).", "rev-vdW-DF2 single point on a slab in our DFT code, with a search for lower electronic states, 3 runs (162 to 192 atoms): 199 to 1,377 s each on 16 vCPUs (AMD EPYC, Intel Xeon).", "r²SCAN+rVV10 single point on a slab in our DFT code, with a search for lower electronic states, 2 runs (162 to 192 atoms): 519 to 634 s each on 16 vCPUs (Intel Xeon).", "optB88-vdW single point on a slab in our DFT code, with a search for lower electronic states, 2 runs (162 to 192 atoms): 121 to 241 s each on 16 vCPUs (AMD EPYC, Intel Xeon).", "RPBE single point on a slab in our DFT code, with a search for lower electronic states, 2 runs (162 to 192 atoms): 101 to 110 s each on 16 vCPUs (AMD EPYC, Intel Xeon).", "searches for saddles and their ends with a learned potential, and not DFT (192 atoms): 39 s on one shared H100.", "rev-vdW-DF2 force constants of an adsorbate by finite differences in our DFT code, 5 runs (192 atoms): 2,342 to 4,612 s each on 16 vCPUs (AMD EPYC, Intel Xeon)."]}